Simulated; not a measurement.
{"formula": "C7H11CuI2N2", "space_group": "C2/m", "property": "Bader charges", "method": {"name": "r²SCAN+rVV10, with Bader's analysis of the density", "program": "our DFT code", "known_error": "In our tests on over 100 crystals, our DFT code's and VASP's mean charges of an element differed by 0.01 e in the median, and by about 0.3 e at most, in perchlorates, where our DFT code's match a calculation with all the electrons."}, "notes": ["Sites are numbered by element in the order of the structure's list, and are given only where an element's atoms differ by 0.05 e or more.", "A Bader charge is not an oxidation state: in a salt it's usually smaller, and in an alloy it also counts how the atoms share the space.", "Our own script averages the atoms' charges, and gives any maximum of the density on a bond between two like atoms of a non-metal or metalloid to those atoms.", "The values leave out spin–orbit coupling.", "The remaining notes are on the crystal's structure and ground state.", "r²SCAN binds monovalent Cu in halides too weakly against divalent Cu and the metal, by 0.3 to 0.5 eV for each Cu atom in our tests against measurement. So it makes the real CuCl, CuBr and CuI unstable, and halides with less Cu too stable.", "r²SCAN+rVV10 puts Cu's and Ag's filled d levels too high, so such a compound's gap is typically 0.6 to 1.1 eV too narrow, and can close."], "structure": {"cell": {"a": 19.377, "b": 6.445, "c": 8.738, "beta": 101.06}, "sites": [["N", "4i", 0.1794, 0, 0.8301], ["N", "4i", 0.26, 0, 0.0634], ["H", "4i", 0.0516, 0, 0.692], ["H", "4i", 0.1407, 0, 0.8952], ["H", "4i", 0.1978, 0, 0.4594], ["H", "4i", 0.2197, 0, 0.1225], ["H", "4i", 0.3108, 0, 0.1212], ["H", "4i", 0.355, 0, 0.8816], ["H", "4i", 0.3928, 0, 0.6369], ["H", "8j", 0.0707, 0.1363, 0.5286], ["H", "8j", 0.1653, 0.3643, 0.5116], ["Cu", "4g", 0, 0.2951, 0], ["C", "4i", 0.084, 0, 0.6028], ["C", "4i", 0.1605, 0, 0.6718], ["C", "4i", 0.2127, 0, 0.5855], ["C", "4i", 0.2473, 0, 0.9077], ["C", "4i", 0.2841, 0, 0.6597], ["C", "4i", 0.3008, 0, 0.8203], ["C", "4i", 0.3403, 0, 0.5647], ["I", "4i", 0.0869, 0, 0.1518], ["I", "4i", 0.4488, 0, 0.2099]], "relaxed_in": "r²SCAN+rVV10", "starting_structure": "a measured one from the Crystallography Open Database"}, "values": {"mean_charges_e": {"N": -1.33, "H": 0.17, "Cu": 0.37, "C": 0.21, "I": -0.54}, "charges_of_unlike_sites_e": {"H1": 0.06, "H2": 0.47, "H3": 0.08, "H4": 0.46, "H5": 0.47, "H6": 0.1, "H7": 0.06, "H8": 0.06, "H9": 0.04, "C1": -0.02, "C2": 0.44, "C3": -0.01, "C4": 1.07, "C5": 0.0, "C6": 0.01, "C7": -0.03}, "mean_basin_volumes_Å3": {"N": 14.9, "H": 5.6, "Cu": 15.8, "C": 9.6, "I": 46.0}}, "ground_state": {"method": "r²SCAN+rVV10", "program": "our DFT code", "energy_above_hull_meV_per_atom": 127, "magnetic_order": "none"}, "notes_on_the_results": {"notes": ["The remaining notes are on the crystal's structure and ground state.", "Its volume ends 8% smaller than in the measured structure from which it began. The calculation leaves out thermal and zero-point expansion."]}, "run_times": {"this_property": ["Our DFT code, r²SCAN+rVV10 single point with Bader charges (46 atoms, 80 k-points): 33 s on 16 vCPUs (AMD EPYC)."]}}